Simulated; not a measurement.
{"formula": "Cu2ZnGeS4", "space_group": "I-4", "property": "point defect", "of": {"defect": "Al on Ge's site"}, "method": {"name": "r²SCAN supercell at one k-point, searched from several starting structures in PBEsol, corrected for its size, and set against HSE06's band edges", "program": "VASP 6.6.1, with our DFT code for the band edges and the permittivity, and pydefect 0.10.1 for the correction", "known_error": "Twenty-four acceptors' levels were 0.26 eV from measured ones on average, and mostly too deep; formation energies were 0.5 eV off for Schottky and Frenkel pairs, nearly all in halides, and a like calculation of neutral oxygen vacancies was 0.8 eV off."}, "notes": ["Charges from +1 to −1 were calculated, in a supercell of 48 atoms whose images lie 9.9 Å apart. There, at one mean-value k-point, away from Γ, VASP relaxed six defect structures with PBEsol, and then, with r²SCAN, the best at each charge that the defect held. A relaxation stops, often at its first step in the second functional, once it is predicted to gain under 4 meV more in the first or 8 meV in the second, and that gain is counted. One that runs out of steps may have up to 50 meV left. The size correction (after Kumagai and Oba) uses a static permittivity of 10.3 to 10.7 by axis.", "Only the nearest neighbours are listed, so longer bonds may be left out.", "The remaining notes are on the crystal's structure and ground state.", "r²SCAN puts Cu's and Ag's filled d levels too high, so such a compound's gap is typically 0.6 to 1.1 eV too narrow, and can close."], "values": {"host_band_gap_eV": 1.9, "stable_charges": [0, -1], "transition_levels": [{"charges": "0/-1", "above_valence_band_eV": 0.07, "below_conduction_band_eV": 1.83, "kind": "shallow acceptor"}], "formation_energy_with_fermi_level_at_valence_band_top_eV": {"0": 0.96, "-1": 1.03}, "formation_energy_with_fermi_level_in_mid_gap_eV": 0.08, "growth_for_these_energies": {"favours_the_defect": "most", "chemical_potentials_from_elements_at_0_K_eV": {"Al": -2.19, "Ge": 0.0}, "in_equilibrium_with": ["solid ZnS from the Materials Project", "solid CuAlS₂ from the Materials Project", "solid Cu₃GeS₄ from Alexandria"]}}, "structure": {"cell": {"a": 5.308, "c": 10.526}, "sites": [["Cu", "2a", 0, 0, 0], ["Cu", "2c", 0, 0.5, 0.25], ["Zn", "2b", 0, 0, 0.5], ["Ge", "2d", 0, 0.5, 0.75], ["S", "8g", 0.2423, 0.2501, 0.8729]], "relaxed_in": "r²SCAN", "starting_structure": "a calculated one from the Materials Cloud three-dimensional crystals database, as copied in the data set Massive Atomic Diversity"}, "ground_state": {"method": "r²SCAN", "program": "our DFT code", "energy_above_hull_meV_per_atom": 0, "magnetic_order": "none"}, "notes_on_the_results": {"notes": ["Aligned by the mean electrostatic potential, HSE06's valence-band top lies 0.68 eV below r²SCAN's, and its conduction-band bottom 0.18 eV above r²SCAN's, whose gap is 1.04 eV with the supercell's settings. Unless it is said below, a deep level stays put while those edges move, so its depth changes by that edge's shift.", "The level (0/−1) is shallow: no deeper state of its hole was found by a search that began in PBEsol, and a hydrogen-like model with a calculated band mass of 0.58 free-electron masses binds it by roughly 0.073 eV.", "At a charge of −1, it has 4 S at 2.24 Å, where Ge had 4 S at 2.26 Å.", "With the Fermi level less than 0.87 eV below the conduction-band bottom its energy is below zero, so it would form until it had pushed the Fermi level back."]}, "run_times": {"this_property": ["Our DFT code, r²SCAN single point (8 atoms, 75 k-points): 6 s on 4 vCPUs (AMD EPYC).", "Our DFT code, HSE06 single point with band energies (8 atoms, 5×5×5 k-mesh, bands at 1 k-point): 59 s on 16 vCPUs (AMD EPYC).", "Our DFT code, r²SCAN single point with band energies (8 atoms, 128 k-points, bands at 4 k-points): 8 s on 4 vCPUs (AMD EPYC).", "Our DFT code, r²SCAN DFPT Γ-point phonons, permittivity and Born charges with their ground state (8 atoms, 144 k-points, 9×9×9 k-mesh for the density and further k-points of its own for the field's response): 57 s on 16 vCPUs (AMD EPYC).", "pydefect, finite-size charge corrections, 5 runs: 2 to 3 s each on 4 vCPUs, summing to 11 s.", "Its runs, timed or not, include those on the perfect crystal, and any on an element, but not those behind its hull of competing phases."]}}